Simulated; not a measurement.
{"material": "amorphous SiO₂/largely crystalline HfO₂ with an oxide layer of 50% Lu and 50% Nb", "family": "dipole layers between amorphous silica and largely crystalline hafnia", "design": {"dopant": "Nb", "codopant": "Lu", "share": 50}, "added_cations_1e14_per_cm2": {"Lu": 3.63, "Nb": 3.63}, "method": "Learned potentials made this structure. NEP89 quenched the two films, and PET-MAD relaxed them, and then, with every mass set to 25 u, melted the middle of the stack at 5000 K, held it at 3200 K for 4.5 ps, cooled it to 1400 K in 9 ps and then to 100 K, and relaxed it. r²SCAN at 500 eV (PAW, Γ point, dipole correction) then relaxed it for up to 12 steps, towards 0.12 eV/Å. Atoms tagged 0 stayed where the potentials put them, and those tagged 2 moved as one body. The undoped stacks' and crystalline oxides' values were calculated beforehand in the DFT code, with the same PAW files. A threshold shift is the vacuum step of a blank, which is the same stack with a layer of HfO₂, less this stack's.", "check_against_measurements": "This method missed its check: for six elements, differences between mean shifts were 0.32 V off, where 0.25 was allowed and predicting no change gives 0.44. That supports a large change's direction, and not its size. The other quantities are unchecked. No measured shift was compared for Lu. No measured shift was compared for Nb.", "limits": "There is no silicon channel, gate metal or fixed charge, and the layer was put at the interface by hand. The potentials have no explicit long-range electrostatics. PET-MAD's energies favour large dipoles more than r²SCAN's do, so it probably exaggerates differences between layers. The slab's free faces can set its gap. The melt's height is fixed by an assumed volume for each oxide, which the added thickness mostly repeats.", "note": "This is one small glass. Its step scatters from glass to glass by 0.6 to 1.2 V, depending on the layer, so only the mean of many is a prediction. A state's shares are as the DFT code divides it among the atoms, and another division would give other shares.", "zero_of_the_shifts": "The blank only adds HfO₂ to HfO₂, which should shift nothing, yet its vacuum step lies 0.26 ± 0.05 V from that of the stack with no layer, for an unknown cause. So the zero of these shifts is unsure by about that much, and those from the blank were mostly more negative than the measured ones.", "threshold_shift_of_all_cells_V": {"mean": 0.104, "standard_error": 0.074, "cells": 128, "mean_from_the_stack_with_no_layer": 0.369}, "r2SCAN": {"vacuum_step_hafnia_less_silica_eV": -1.561, "slab_gap_eV": 3.32, "highest_filled_state_shares": {"O": 0.91, "Si": 0.03, "Hf": 0.0, "Nb": 0.01, "Lu": 0.06}, "lowest_empty_state_shares": {"O": 0.32, "Si": 0.0, "Hf": 0.06, "Nb": 0.61, "Lu": 0.01}, "threshold_shift_V": 0.041, "largest_force_left_eV_per_angstrom": 0.161, "dopants": {"Lu": {"effective_coordination_number": 4.9, "oxygen_bond_angstrom": 2.173, "share_of_its_oxygens_on_Si": 0.47, "share_of_its_oxygens_on_Hf": 0.29}, "Nb": {"effective_coordination_number": 4.46, "oxygen_bond_angstrom": 1.925, "share_of_its_oxygens_on_Si": 0.11, "share_of_its_oxygens_on_Hf": 0.5}}, "Si_O_Si_bridges": 43, "oxygens_on_one_Si": 10, "O_O_bonds": 0}, "structure_from_the_learned_potentials": {"cell_angstrom": [10.5, 10.5, 30.0], "elements": "O Si O Si O O O Si O O Si Si O O Si Si O Si O Si O O O O O O Si O O Si Si O Si O O O O O O O O O Si O Si Si Si Si O O O O O O O O Si Si O O O O Si Si O O Si O O O O Si O O Hf O Hf O O O O O O O Hf Hf O Hf O O O O O O O O O O O Hf O Hf O O O Hf Hf O Hf O Hf O O O O Hf O O O O O Hf Hf Hf O Hf O Hf O O O O O Hf Hf O Hf Hf Hf O Hf O Hf O O O Nb O O O Lu Nb Lu O O O O O O Lu Nb O O Lu Nb O O O", "tags": "100110101110011100010110001110011100100000011001011110001000101100111110121121111111111222122111222222212111222122212121222111112221211222211122111111111111111111111111", "positions_angstrom": [[7.488, 10.32, 10.762], [8.084, 5.656, 6.901], [2.458, 1.23, 8.098], [10.474, 0.272, 16.765], [4.296, 6.191, 10.227], [4.621, 7.228, 5.806], [2.167, 3.013, 10.241], [8.967, 0.831, 7.486], [6.043, 6.336, 12.431], [6.004, 8.233, 10.808], [1.361, 2.117, 11.387], [7.81, 8.662, 7.103], [7.625, 8.585, 8.736], [8.171, 6.774, 10.812], [4.676, 5.676, 11.717], [6.663, 9.295, 9.815], [8.011, 5.58, 8.53], [2.859, 3.557, 6.068], [8.404, 7.239, 6.574], [8.424, 9.905, 12.026], [5.014, 1.647, 7.544], [1.784, 5.192, 20.005], [10.306, 2.522, 11.73], [6.356, 9.006, 6.471], [0.539, 3.223, 8.266], [4.599, 8.04, 8.27], [6.089, 2.846, 11.408], [1.049, 5.067, 13.146], [7.893, 8.476, 12.648], [5.016, 5.669, 6.22], [3.93, 6.607, 8.696], [6.836, 1.855, 15.054], [1.231, 7.366, 9.563], [5.09, 4.104, 11.666], [9.648, 1.973, 6.537], [4.716, 5.544, 7.798], [1.292, 0.708, 10.58], [10.43, 6.488, 9.254], [6.643, 5.344, 6.136], [5.637, 10.237, 9.059], [2.336, 6.854, 8.454], [2.965, 3.714, 7.68], [6.07, 1.26, 8.691], [9.533, 4.698, 10.779], [7.047, 7.412, 11.748], [10.417, 3.417, 6.747], [4.815, 8.59, 6.74], [1.811, 6.37, 12.588], [9.85, 0.458, 8.78], [9.871, 9.755, 11.325], [2.098, 1.893, 12.776], [2.794, 9.106, 14.596], [1.632, 6.957, 11.072], [3.967, 4.629, 5.473], [7.546, 1.38, 8.044], [0.984, 8.976, 9.345], [6.709, 0.923, 13.689], [3.644, 0.997, 6.955], [3.87, 9.921, 6.525], [9.304, 4.615, 6.516], [7.65, 3.214, 11.483], [1.226, 3.705, 5.765], [9.03, 5.867, 9.796], [9.151, 3.634, 11.939], [8.76, 9.914, 6.698], [3.258, 1.998, 5.709], [0.189, 10.233, 9.974], [8.372, 5.814, 15.603], [5.81, 2.23, 9.95], [5.851, 1.823, 12.64], [1.372, 1.1, 16.478], [2.073, 2.758, 8.632], [5.044, 2.396, 17.353], [3.34, 9.059, 22.705], [6.793, 1.274, 20.401], [10.383, 7.836, 19.086], [1.588, 7.945, 22.99], [10.4, 2.602, 18.867], [7.236, 5.458, 18.411], [10.476, 10.231, 18.342], [3.491, 7.773, 18.982], [8.6, 5.208, 20.571], [8.154, 3.332, 16.886], [1.183, 3.956, 16.628], [1.659, 8.901, 19.116], [3.238, 1.27, 20.443], [5.0, 2.376, 20.849], [10.339, 0.032, 24.093], [8.587, 4.13, 24.519], [5.086, 4.129, 24.527], [3.439, 6.054, 12.688], [8.59, 1.324, 24.468], [1.591, 9.384, 24.517], [6.77, 7.939, 18.899], [8.561, 8.243, 17.138], [1.589, 2.422, 20.96], [10.338, 9.06, 22.704], [8.587, 9.382, 24.519], [5.088, 6.572, 24.47], [3.34, 5.279, 24.095], [10.335, 1.282, 22.508], [3.34, 0.029, 24.096], [1.585, 6.573, 24.462], [8.602, 2.515, 20.79], [1.584, 1.325, 24.466], [10.435, 6.292, 20.341], [10.41, 1.19, 20.399], [1.468, 10.391, 20.542], [6.839, 0.03, 24.095], [3.341, 3.81, 22.704], [8.587, 2.694, 22.993], [8.755, 10.485, 20.508], [6.834, 3.81, 22.706], [3.34, 1.283, 22.513], [5.089, 9.38, 24.522], [7.201, 1.55, 17.092], [6.833, 6.533, 22.513], [1.677, 7.601, 20.843], [6.836, 9.061, 22.703], [5.151, 7.628, 20.896], [10.338, 6.532, 22.509], [8.587, 7.945, 22.993], [6.837, 5.278, 24.097], [8.678, 3.834, 19.056], [7.124, 0.124, 18.632], [5.069, 9.141, 19.016], [3.777, 0.923, 15.26], [3.471, 6.339, 20.383], [1.591, 4.131, 24.519], [3.34, 6.533, 22.512], [5.092, 1.323, 24.472], [5.943, 7.592, 16.101], [8.59, 6.571, 24.463], [3.484, 1.088, 17.176], [6.875, 6.431, 20.361], [10.339, 3.808, 22.704], [5.088, 7.942, 22.994], [1.59, 2.694, 22.992], [10.339, 5.279, 24.092], [3.244, 10.368, 18.862], [8.644, 9.022, 19.116], [0.582, 6.611, 15.979], [5.087, 2.692, 22.996], [6.837, 1.284, 22.512], [6.857, 2.76, 18.923], [3.5, 4.654, 18.066], [1.45, 3.888, 18.399], [1.227, 7.549, 13.548], [0.099, 9.784, 15.394], [5.188, 5.224, 19.924], [7.311, 4.033, 15.057], [1.224, 8.207, 15.401], [0.034, 4.902, 14.945], [5.767, 4.855, 16.394], [6.01, 10.039, 13.954], [5.015, 10.108, 17.188], [8.957, 4.02, 13.542], [10.263, 5.082, 18.634], [8.234, 0.585, 13.125], [1.99, 0.603, 14.356], [7.409, 6.85, 16.862], [8.99, 0.85, 16.632], [5.193, 10.421, 20.484], [4.767, 9.22, 15.275], [5.278, 4.22, 18.05], [8.528, 7.746, 20.791], [2.652, 2.327, 18.681], [1.941, 8.726, 17.086]]}, "structure_after_r2SCAN": {"cell_angstrom": [10.5, 10.5, 30.0], "elements": "O Si O Si O O O Si O O Si Si O O Si Si O Si O Si O O O O O O Si O O Si Si O Si O O O O O O O O O Si O Si Si Si Si O O O O O O O O Si Si O O O O Si Si O O Si O O O O Si O O Hf O Hf O O O O O O O Hf Hf O Hf O O O O O O O O O O O Hf O Hf O O O Hf Hf O Hf O Hf O O O O Hf O O O O O Hf Hf Hf O Hf O Hf O O O O O Hf Hf O Hf Hf Hf O Hf O Hf O O O Nb O O O Lu Nb Lu O O O O O O Lu Nb O O Lu Nb O O O", "tags": "100110101110011100010110001110011100100000011001011110001000101100111110121121111111111222122111222222212111222122212121222111112221211222211122111111111111111111111111", "positions_angstrom": [[7.533, 10.309, 10.73], [8.084, 5.656, 6.901], [2.458, 1.23, 8.098], [10.686, 0.393, 16.461], [4.342, 6.183, 10.215], [4.621, 7.228, 5.806], [2.191, 3.064, 10.214], [8.967, 0.831, 7.486], [6.128, 6.312, 12.42], [6.05, 8.225, 10.817], [1.389, 2.16, 11.332], [7.81, 8.662, 7.103], [7.625, 8.585, 8.736], [8.23, 6.724, 10.827], [4.759, 5.671, 11.694], [6.671, 9.298, 9.81], [8.011, 5.58, 8.53], [2.859, 3.557, 6.068], [8.404, 7.239, 6.574], [8.486, 9.9, 11.979], [5.014, 1.647, 7.544], [2.054, 5.336, 19.689], [10.299, 2.432, 11.628], [6.356, 9.006, 6.471], [0.539, 3.223, 8.266], [4.599, 8.04, 8.27], [6.114, 2.837, 11.401], [1.235, 4.794, 12.725], [7.996, 8.46, 12.606], [5.016, 5.669, 6.22], [3.93, 6.607, 8.696], [6.91, 1.931, 14.823], [1.231, 7.378, 9.543], [5.123, 4.092, 11.665], [9.648, 1.973, 6.537], [4.716, 5.544, 7.798], [1.359, 0.729, 10.542], [10.43, 6.488, 9.254], [6.643, 5.344, 6.136], [5.637, 10.237, 9.059], [2.336, 6.854, 8.454], [2.965, 3.714, 7.68], [6.07, 1.26, 8.691], [9.5, 4.577, 10.628], [7.113, 7.406, 11.734], [10.417, 3.417, 6.747], [4.815, 8.59, 6.74], [1.91, 6.208, 12.43], [9.85, 0.458, 8.78], [9.943, 9.768, 11.312], [2.177, 1.992, 12.688], [2.855, 8.921, 14.094], [1.698, 7.034, 11.052], [3.967, 4.629, 5.473], [7.546, 1.38, 8.044], [0.984, 8.976, 9.345], [6.74, 0.897, 13.551], [3.644, 0.997, 6.955], [3.87, 9.921, 6.525], [9.304, 4.615, 6.516], [7.644, 3.245, 11.725], [1.226, 3.705, 5.765], [9.042, 5.839, 9.765], [9.232, 3.612, 11.881], [8.76, 9.914, 6.698], [3.258, 1.998, 5.709], [0.232, 10.262, 9.953], [8.633, 5.922, 15.341], [5.919, 2.304, 9.903], [5.808, 1.673, 12.47], [1.542, 1.244, 16.119], [2.073, 2.758, 8.632], [5.248, 2.485, 17.07], [3.689, 9.173, 22.346], [7.128, 1.355, 20.076], [10.745, 7.965, 18.734], [1.937, 8.059, 22.631], [10.697, 2.712, 18.501], [7.509, 5.531, 18.075], [10.798, 10.346, 18.02], [3.832, 7.894, 18.614], [8.909, 5.316, 20.213], [8.372, 3.375, 16.585], [1.511, 4.115, 16.286], [2.021, 9.038, 18.806], [3.579, 1.427, 20.089], [5.323, 2.51, 20.488], [10.688, 0.146, 23.734], [8.936, 4.243, 24.16], [5.435, 4.243, 24.168], [3.536, 6.078, 12.667], [8.939, 1.438, 24.109], [1.94, 9.497, 24.158], [7.113, 8.009, 18.564], [8.856, 8.368, 16.807], [1.922, 2.558, 20.6], [10.687, 9.173, 22.345], [8.936, 9.495, 24.16], [5.437, 6.686, 24.11], [3.689, 5.393, 23.736], [10.684, 1.396, 22.15], [3.689, 0.142, 23.737], [1.934, 6.687, 24.103], [8.934, 2.629, 20.434], [1.933, 1.439, 24.107], [10.738, 6.406, 19.983], [10.747, 1.322, 20.033], [1.802, 10.517, 20.194], [7.188, 0.144, 23.736], [3.69, 3.923, 22.345], [8.936, 2.808, 22.634], [9.095, 10.609, 20.148], [7.183, 3.924, 22.347], [3.689, 1.396, 22.154], [5.438, 9.494, 24.164], [7.363, 1.572, 16.804], [7.182, 6.647, 22.154], [2.036, 7.742, 20.49], [7.185, 9.175, 22.344], [5.48, 7.752, 20.536], [10.687, 6.646, 22.15], [8.936, 8.059, 22.634], [7.186, 5.392, 23.738], [8.979, 3.916, 18.687], [7.371, 0.146, 18.355], [5.438, 9.285, 18.701], [3.91, 0.776, 14.941], [3.792, 6.445, 19.997], [1.94, 4.245, 24.16], [3.688, 6.646, 22.153], [5.441, 1.437, 24.112], [6.162, 7.658, 15.885], [8.939, 6.684, 24.104], [3.717, 1.149, 16.842], [7.197, 6.521, 20.024], [10.688, 3.921, 22.345], [5.437, 8.056, 22.635], [1.939, 2.808, 22.633], [10.688, 5.393, 23.733], [3.615, 10.494, 18.567], [8.985, 9.123, 18.782], [0.96, 6.72, 16.119], [5.436, 2.806, 22.637], [7.186, 1.398, 22.152], [7.134, 2.81, 18.604], [3.775, 4.803, 17.861], [1.762, 4.04, 18.047], [1.152, 7.053, 13.637], [0.324, 9.804, 15.18], [5.524, 5.325, 19.635], [7.547, 4.108, 14.793], [1.457, 8.226, 15.274], [0.321, 5.194, 14.654], [5.974, 4.926, 16.108], [6.125, 9.979, 13.846], [5.348, 10.259, 16.854], [9.237, 4.127, 13.434], [10.551, 5.18, 18.294], [8.291, 0.602, 13.043], [2.098, 0.528, 14.068], [7.681, 6.982, 16.59], [9.179, 0.907, 16.358], [5.522, 10.534, 20.199], [4.785, 9.159, 15.079], [5.564, 4.304, 17.769], [8.881, 7.853, 20.437], [2.884, 2.41, 18.304], [2.457, 9.013, 16.7]]}, "run_times": ["melt and quench of 2 cells with the learned potential PET-MAD, 64 runs (168 atoms): 2,389 to 7,216 s each on 4 vCPUs (AMD EPYC, Intel Xeon).", "r²SCAN relaxation, 128 runs (168 atoms): 129 to 948 s each on 16 vCPUs (AMD EPYC, Intel Xeon).", "HSE06 single point, 4 runs (168 atoms): 418 to 875 s each on 16 vCPUs (AMD EPYC, Intel Xeon)."]}